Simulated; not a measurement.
{"formula": "AlVO4", "space_group": "P-1", "property": "Seebeck coefficient against doping and temperature", "of": {"carriers": "holes"}, "method": {"name": "Boltzmann equation at a constant relaxation time, on HSE06's bands with spin–orbit coupling, as our own script fitted them to its levels and r²SCAN's", "program": "The DFT code and BoltzTraP2 26.3.1", "known_error": "In our only tests with gaps over 1 eV in r²SCAN, on three oxides and TiCoSb, whose gaps reach 2.2 eV, it fell short of all 14 measured coefficients, typically by a third. Our checks add no k-points between the lines that a note describes, so a value can occasionally be off by several times what they show, above all where many bands cross near an edge, as in a supercell."}, "notes": ["Each mass is that of one parabolic band with as many holes and the same conductivity or Seebeck coefficient.", "The values without an axis are for grains of all orientations side by side. In so low a symmetry the axes are the conductivity's principal ones, which are found anew at each doping and temperature.", "While one sign of carrier conducts, the coefficient depends on how the relaxation time changes with energy, and not on its length. The second set of values has scattering in proportion to the density of states, which in doped crystals missed measurements by more, nearly always falling short, and sometimes had the wrong sign.", "Doping only moves the Fermi level in the static crystal's bands, which is crude at 10²¹ per cm³. Phonon drag and polarons are left out, and whether the crystal can be so doped or so heated isn't calculated.", "The remaining notes are on the crystal's structure and ground state.", "In our tests on thirteen oxides of pentavalent V, the gap in r²SCAN was from 13% narrower than the measured one to 30% wider, and more often wider."], "caution": "Some of these results are doubtful; see the notes after them.", "structure": {"cell": {"a": 6.523, "b": 7.744, "c": 9.12, "alpha": 96.21, "beta": 107.21, "gamma": 101.43}, "sites": [["Al", "2i", 0.0372, 0.1926, 0.4924], ["Al", "2i", 0.2509, 0.8003, 0.0918], ["Al", "2i", 0.4609, 0.383, 0.7101], ["V", "2i", 0.0029, 0.4963, 0.7552], ["V", "2i", 0.196, 0.1002, 0.8438], ["V", "2i", 0.4831, 0.1997, 0.3751], ["O", "2i", 0.0426, 0.2007, 0.9255], ["O", "2i", 0.0492, 0.0233, 0.6427], ["O", "2i", 0.0492, 0.349, 0.3522], ["O", "2i", 0.1553, 0.3684, 0.6741], ["O", "2i", 0.1594, 0.5976, 0.9319], ["O", "2i", 0.2486, 0.6353, 0.2365], ["O", "2i", 0.2529, 0.7972, 0.5326], ["O", "2i", 0.2577, 0.935, 0.9342], ["O", "2i", 0.3546, 0.2267, 0.5239], ["O", "2i", 0.3582, 0.0093, 0.246], ["O", "2i", 0.4562, 0.2427, 0.8612], ["O", "2i", 0.4778, 0.3818, 0.2852]], "relaxed_in": "r²SCAN", "starting_structure": "a calculated one from the Materials Project"}, "values": {"net_doping_per_cm3": [1e+18, 1e+19, 1e+20, 1e+21], "seebeck_coefficient_microvolt_per_K": {"300 K": [702, 503, 305, 110], "600 K": [758, 560, 362, 164], "900 K": [797, 599, 400, 204]}, "seebeck_coefficient_with_scattering_by_density_of_states_microvolt_per_K": {"300 K": [670, 471, 273, 82], "600 K": [730, 532, 334, 136], "900 K": [771, 572, 374, 177]}, "seebeck_coefficient_by_axis_microvolt_per_K": {"best conducting": {"300 K": [711, 513, 315, 117], "600 K": [760, 561, 362, 162], "900 K": [792, 593, 395, 196]}, "second": {"300 K": [676, 478, 280, 88], "600 K": [750, 552, 354, 167], "900 K": [804, 606, 408, 216]}, "third": {"300 K": [714, 516, 317, 114], "600 K": [768, 570, 371, 169], "900 K": [807, 608, 410, 214]}}, "conductivity_over_relaxation_time_1e18_per_ohm_m_s": {"300 K": [0.0048, 0.048, 0.47, 4.0], "600 K": [0.0031, 0.031, 0.3, 2.6], "900 K": [0.0021, 0.021, 0.21, 1.9]}, "conductivity_over_relaxation_time_by_axis_1e18_per_ohm_m_s": {"best conducting": {"300 K": [0.0082, 0.082, 0.82, 7.4], "600 K": [0.0056, 0.056, 0.55, 4.8], "900 K": [0.0038, 0.038, 0.38, 3.4]}, "second": {"300 K": [0.0042, 0.042, 0.4, 2.9], "600 K": [0.0023, 0.023, 0.22, 1.9], "900 K": [0.0016, 0.016, 0.16, 1.4]}, "third": {"300 K": [0.0019, 0.019, 0.19, 1.7], "600 K": [0.0014, 0.014, 0.14, 1.2], "900 K": [0.001, 0.01, 0.099, 0.89]}}, "fermi_level_below_the_valence_band_top_eV": {"300 K": [-0.16, -0.1, -0.04, 0.04], "600 K": [-0.37, -0.25, -0.13, 0.0], "900 K": [-0.6, -0.42, -0.24, -0.05]}, "conductivity_mass_in_electron_masses": {"300 K": [5.9, 5.9, 6.0, 7.1], "600 K": [9.1, 9.2, 9.3, 11], "900 K": [13, 13, 13, 15]}, "seebeck_mass_in_electron_masses": {"300 K": [5.0, 5.0, 4.9, 4.0], "600 K": [3.9, 3.9, 3.9, 3.5], "900 K": [3.5, 3.5, 3.5, 3.3]}, "highest_power_factor_over_relaxation_time_1e10_W_per_m_K2_s": {"300 K": 6.2, "600 K": 7.3, "900 K": 7.9}, "doping_at_that_power_factor_per_cm3": {"300 K": 4e+20, "600 K": 7e+20, "900 K": 1e+21}, "seebeck_coefficient_at_that_power_factor_microvolt_per_K": {"300 K": 184, "600 K": 194, "900 K": 204}, "gap_of_these_bands_eV": 4.72}, "ground_state": {"method": "r²SCAN", "program": "dft", "energy_above_hull_meV_per_atom": 0, "magnetic_order": "none"}, "notes_on_the_results": {"notes": ["The holes are so heavy that they may hop rather than move in bands, which the calculation assumes.", "The bands are r²SCAN's, corrected by a fit to HSE06's own levels at 37 k-points. Near the edges the fit misses a point that is left out of it by about 2 meV, on average.", "The bands have a gap of 4.72 eV, against a gap of 3.50 eV in r²SCAN with spin–orbit coupling.", "Within 0.3 eV of their top, the valence bands have maxima at the zone-boundary point k = (0.5, −0.5, 0) (one valley), at the zone-boundary point k = (0, 0.5, −0.5) (one valley, 0.10 eV lower) and at the zone-boundary point k = (0.5, 0, −0.5) (one valley, 0.21 eV lower). Here k is in the reciprocal axes of the conventional cell. Valleys with a barrier of under 15 meV between them count as one. Where two bands cross, the interpolation can make the crossing look like a valley.", "The sums count the calculated bands' states within 1.2 eV of the band edges, with BoltzTraP2's limit on the Fermi function's argument (fd._FD_XMAX) set to 60. For the second set, our script finds the mean squared velocity at each energy in bins of 0.005 meV, on up to eight randomly shifted k-meshes.", "BoltzTraP2 interpolated the bands from 740 k-points that symmetry leaves distinct, and misses further points near the edges by about 1 meV. The crystal's lattice planes lie up to 8.6 Å apart, so each k-point near a band edge was put on a line of 16 across the zone, at right angles to those planes. As a check, the sums were repeated with lines of half as many, and with a Fourier series that is smoother from one line to the next, each time with other random shifts. That changes the given tables of Seebeck coefficients and conductivities by 2% or less, with a coefficient's size taken as at least 86 μV/K and at most 500.", "The highest power factor is sought among the dopings of 10¹⁷ to 10²¹ per cm³ that give the coefficient the carriers' own sign, and leave the Fermi level within 0.5 eV of the gap. At 900 K it is still rising at one of those limits."]}, "run_times": {"this_property": ["r²SCAN+SOC single point with band energies, 16 runs (36 atoms, 24 k-points): from 23 s (bands at 7 k-points) to 3.0 min (bands at 59 k-points) on 16 vCPUs, summing to 26 min.", "Gaussian-process model of a hybrid's correction to the bands, 3 runs: 2 s each on 4 vCPUs, summing to 6 s.", "HSE06+SOC single point with band energies, 5 runs (36 atoms, 12 k-points, bands at 6 k-points, light settings): 2.0 to 2.7 min each on 32 vCPUs (AMD EPYC), summing to 12 min.", "BoltzTraP2, band interpolation and Boltzmann transport, 3 runs (36 atoms, 31 bands): from 29 s (372 irreducible k-points) to 37 s (740 irreducible k-points) on 4 vCPUs (AMD EPYC), summing to 97 s.", "BoltzTraP2, band interpolation and search for valleys (36 atoms, 31 bands, 96 irreducible k-points): 3 s on 4 vCPUs (AMD EPYC).", "Together these used 14 vCPU-hours."]}}